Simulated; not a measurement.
{"formula": "SrIr", "space_group": "P6_3/mmc", "property": "orbital make-up of the electronic states", "method": {"name": "r²SCAN+rVV10, with Löwdin's projections of the states", "program": "our DFT code", "known_error": "In our tests on 61 crystals, our DFT code and VASP agreed within 0.05 eV on a centre and 1 point on a share nine times in ten, but another choice of orbitals often changes a share by 10 to 60% of itself, and typically moves a centre by 0.1 eV, or by 0.3 for an early metal's d and 0.7 for a metal's p."}, "notes": ["Our DFT code projects the states on free atoms' orbitals, made orthogonal by Löwdin's method, and our own script averages over energy, so counts and shares are approximate.", "A shell's centre is the mean energy of the middle 80% of its filled states, over all its element's atoms, and its marks are the means around their 10% and 90% points. Its count includes its share of the bonds, so a formally empty shell has one too.", "Energies are from the Fermi level, and states are counted down to −12 eV. A shell may have gaps between its marks, so its centre is a mean and needn't be a level. Weight in a distant band can pull a mark far out, and the centre too.", "Densities of states are of both spins, and are converged to about 5%, except beside narrow peaks and in dips. Those at the Fermi level are averaged over about 0.1 eV, so beside a steep edge they take in its tail.", "The rest of the states lies in shells that aren't named, such as most elements' outer s, or in no orbital, as between the atoms. Most metals' empty p shells aren't projected on, so their neighbours' counts and shares take in part of that weight.", "The empty d shell of Sr is projected on for the shares, and not for the counts.", "The d shell of Sr is wide enough to take in part of the neighbours' states, so its weight at the Fermi level can be too high.", "These states are calculated without spin–orbit coupling, which would split Ir 5d.", "The remaining notes are on the crystal's structure and ground state.", "The magnetic orders were compared without spin–orbit coupling, which is strong on Ir, and can change which is lowest.", "r²SCAN+rVV10 can give a metal moments that are too large, or that the real one lacks, and can choose the wrong order."], "caution": "The crystal's structure or ground state is in some doubt; see the notes after the results.", "structure": {"cell": {"a": 4.31, "c": 16.382}, "sites": [["Sr", "4f", "1/3", "2/3", 0.6264], ["Ir", "2b", 0, 0, 0.25], ["Ir", "2c", "1/3", "2/3", 0.25]], "relaxed_in": "r²SCAN+rVV10", "starting_structure": "a calculated one from the Alexandria database"}, "values": {"filled_shells": {"Ir 5d": {"electrons_per_atom": 8.2, "centre_eV": -2.84, "lower_mark_eV": -4.7, "upper_mark_eV": -0.7}}, "states_at_the_fermi_level_per_eV_per_atom": 0.73, "mean_states_per_eV_per_atom_in_ranges_from_the_fermi_level": {"−1.5 to 0 eV": 0.86, "−0.3 to 0 eV": 0.79, "0 to 0.3 eV": 0.69, "0 to 1.5 eV": 0.66}, "shares_at_the_fermi_level_percent": {"Ir 5d": 53, "Sr 4d": 30, "the rest": 17}, "states_at_the_fermi_level_per_eV_per_atom_of_its_element": {"Sr 4d": 0.43, "Ir 5d": 0.78}}, "ground_state": {"method": "r²SCAN+rVV10", "program": "our DFT code", "energy_above_hull_meV_per_atom": 42, "magnetic_order": "antiferromagnetic"}, "notes_on_the_results": {"notes": ["Within 1.5 eV of the Fermi level the density of states, per eV and atom and averaged over about 0.1 eV, is highest (1.34) at the lower end of that range. Within 1.5 eV of the Fermi level it is lowest (0.48) at +0.95 eV.", "The remaining notes are on the crystal's structure and ground state.", "The crystal lies 42 meV per atom above another structure of this formula, one built by analogy with a form of CaIr, in space group P6_3/mmc too but with its atoms arranged differently."]}, "run_times": {"this_property": ["Our DFT code, r²SCAN+rVV10 single point with density of states, 2 runs (8 atoms, 300 k-points, 1,296-point k-mesh for the density of states, spin-polarised): 1.9 to 2.5 min each on 16 vCPUs (Intel Xeon).", "Of these, the runs added for the analysis of the shells (methods run: r²SCAN+rVV10) used 41 vCPU-minutes.", "Of these, the runs added for the analysis of the Fermi level (methods run: r²SCAN+rVV10) used 30 vCPU-minutes.", "A calculation may also rest on runs that weren't added for it."]}}